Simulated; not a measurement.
{"formula": "Ba6Rh2P", "space_group": "C2/m", "property": "relaxed structure and formation energy", "method": {"name": "r²SCAN+rVV10", "program": "dft"}, "notes": ["A learned potential took the relaxation's first steps, and DFT finished it. No distortion of lower symmetry was looked for, except any that an order of spins or orbitals brings, so the crystal may be unstable against one.", "The hull is built from a list of measured and predicted phases of these elements, in the same method. Most of those were relaxed by a learned potential and then loosely by DFT, which in a few left the potential's cell as it was.", "In our tests the cohesive energies of 22 transition metals missed by 0.4 eV per atom on average, and a compound carries its elements' errors in proportion.", "The states at the Fermi level are averaged over about 0.1 eV.", "A label such as Ba1 counts that element's sites, in the structure's order.", "The formation energy is relative to bcc Ba, fcc Rh and black P (measured enthalpies usually start from red P or else from white P, which lies higher).", "Our list of phases has no other structure of this formula, so none was compared."], "caution": "Some of these results are doubtful; see the notes after them.", "structure": {"cell": {"a": 17.209, "b": 5.269, "c": 7.666, "beta": 110.77}, "sites": [["Ba", "4i", 0.1686, 0, -0.125], ["Ba", "4i", 0.1688, 0, 0.377], ["Ba", "4i", 0.4998, 0, 0.7449], ["Rh", "4i", 0.335, 0, 0.3404], ["P", "2a", 0, 0, 0]], "relaxed_in": "r²SCAN+rVV10", "before_relaxation": {"source": "a calculated one from the Alexandria database", "space_group": "C2/m", "cell": {"a": 19.802, "b": 4.636, "c": 9.136, "beta": 101.29}, "sites": [["Ba", "4i", 0.1621, 0, 0.1089], ["Ba", "4i", 0.1747, 0, 0.573], ["Ba", "4i", 0.4912, 0, 0.7614], ["Rh", "4i", 0.3366, 0, 0.6623], ["P", "2a", 0, 0, 0]]}}, "values": {"formation_energy_eV_per_atom": -0.465, "energy_above_hull_meV_per_atom": 31, "cohesive_energy_eV_per_atom": 3.64, "band_gap_eV": 0.0, "states_at_fermi_level_per_eV_per_atom": 0.47, "unenhanced_sommerfeld_coefficient_mJ_per_K2_per_mol_of_atoms": 1.12, "density_g_per_cm3": 5.42, "volume_Å3_per_atom": 36.11, "magnetic_order": "ferromagnetic", "kind_of_order_is_decided_in_this_method": false, "net_moment_μB_per_formula_unit": 0.39, "dimensions_of_bonding": 3, "is_polar": false, "nearest_neighbours_Å": {"Ba–Rh": 2.97, "Ba–P": 3.28}, "neighbours": {"Ba1": "3 Rh (2 at 3.10 and 1 at 3.70 Å), 1 P at 3.36 Å and 6 Ba at 3.78 to 3.85 Å", "Ba2": "3 Rh (1 at 2.97 and 2 at 3.43 Å), 1 P at 3.29 Å and 6 Ba (2 at 3.78, 3 at 3.82 and 1 at 3.85 Å)", "Ba3": "2 Rh at 3.14 and 3.38 Å, 2 P at 3.28 Å and 6 Ba (1 at 3.76, 4 at 3.78 and 1 at 3.91 Å)", "Rh": "8 Ba at 2.97 to 3.70 Å [cube]", "P": "8 Ba (4 at 3.28, 2 at 3.29 and 2 at 3.36 Å) [PBa₈ cube]"}, "lowest_mixture_of_other_formulas": [{"formula": "Ba3Rh", "space_group": "C2/m", "share_of_atoms": 0.687, "formation_energy_eV_per_atom": -0.191, "structure_is_by_analogy": true}, {"formula": "Ba5P3", "space_group": "P6_3/mcm", "share_of_atoms": 0.162, "formation_energy_eV_per_atom": -1.191, "structure_is_by_analogy": true}, {"formula": "BaRhP", "space_group": "P2_13", "share_of_atoms": 0.151, "formation_energy_eV_per_atom": -1.136, "structure_is_by_analogy": true}], "energy_above_that_mixture_meV_per_atom": 31}, "notes_on_the_results": {"notes": ["The crystal's relaxation moved far from the starting structure.", "The crystal's strongest bonds, judged by their lengths, formed layers before its relaxation, and now form a three-dimensional network. A bond that joins them, Ba–P, has shortened from 5.70 to 3.29 Å.", "The magnetic order is undecided, since a rougher run with opposed spins, which are slight within the atomic spheres, ended near or below parallel spins and wasn't followed up. DFT often gives a metal weak moments that the real one lacks, so this one's may not be real.", "The electrons can settle in several states here, whose bands differ. The runs for the bands were checked against the state that gives the energy, by their energy and their gap on its k-mesh.", "A further start on the same structure and k-points, with the DFT code's light search for a lower state, ended at the same energy, as far as two builds can be compared. That search tries few states, and is no full test of this one's stability, so there may be a lower one, with other bands."], "on_the_method": {"known_error": "On compounds with a large volume per atom in our tests, it missed measured formation enthalpies by 0.06 eV per atom and volumes by 1.7% on average. Its competing phases and elements may have used any of our builds. Put on one zero, their energies agreed within 0.13 meV per atom in nine of ten, but about one magnetic run in fifty ended in another state."}}, "run_times": {"relaxation_and_ground_state": ["The learned potential PET-MAD, first guess at the structure, which DFT may not use (9 atoms): 13 s on 4 vCPUs (AMD EPYC).", "r²SCAN+rVV10 single point, 2 runs (9 atoms): 13 s (120 k-points, light settings) and 18 s (24 k-points, spin-polarised) on 4 vCPUs (AMD EPYC).", "r²SCAN+rVV10 single point, 8 runs (9 atoms, 120 k-points, spin-polarised, light settings): 9 to 30 s each on 16 vCPUs (AMD EPYC), summing to 2.5 min.", "r²SCAN+rVV10 relaxation, 4 runs (9 atoms): from 12 s (135 k-points, 4 steps) to 2.0 min (315 k-points, spin-polarised, 5 steps) on 16 vCPUs (AMD EPYC), summing to 3.4 min.", "r²SCAN+rVV10 single point with band energies, 2 runs (9 atoms, 315 k-points, bands at 216 k-points, spin-polarised): 85 s to 1.8 min each on 16 vCPUs (AMD EPYC).", "r²SCAN+rVV10 single point with band energies, 2 runs (9 atoms, 315 k-points, bands at 216 k-points, spin-polarised): 9.7 to 17 min each on 16 vCPUs.", "r²SCAN+rVV10 single point with a light search for a lower state (9 atoms, 315 k-points, spin-polarised): 3.7 min on 16 vCPUs (Intel Xeon).", "Together these used 11 vCPU-hours."]}}